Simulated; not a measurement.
{"formula": "Tl2Cu3RuF12", "space_group": "C2/m", "property": "Mössbauer parameters", "of": {"nucleus": "99Ru"}, "method": {"name": "r²SCAN", "program": "dft", "known_error": "In our tests its isomer shifts missed 11 measured ones by 0.06 mm/s on average, of a range of 1.9."}, "notes": ["The parameters are for atoms at rest. Velocities are for the γ ray of 89.4 keV. They are calculated without the U, on the structure and in the magnetic order that r²SCAN+U gave. The coupling is eQVzz, for the excited level's tabulated quadrupole moment Q of +231 mb (Stone, IAEA, INDC(NDS)-0833, 2021).", "The hyperfine field rests on the calculated magnetic order, leaves out its orbital and dipolar parts, which can be as large, and isn't given as a value. In our tests on two oxides, with parallel spins, it was 0.9 and 2.9 times the measured one.", "The isomer shift is against Ru metal, from the density at the nucleus by a straight line that is fitted to the measured shifts of 11 sites. Four of those are complex ions, which we calculated in salts of our own choice. We haven't compared this nucleus's calculated couplings with measured ones.", "Spin–orbit coupling is left out, which can move the gradients at and beside Tl. In our tests it moved some heavy elements' by next to nothing, and Bi's in Bi₂Se₃ by over half.", "The gradients are those of the magnetic state, whose order, uneven filling of the orbitals or slight distortion can give a site a gradient or an asymmetry that the structure's symmetry forbids.", "The gradient at Ru depends on how its open d shell is filled, which spin–orbit coupling, left out here, can change. In our tests on four salts of Fe with nearly degenerate d orbitals, the splittings were mostly 1.6 to 3 times too large.", "Where the asymmetry is near 1, the signs and Vzz's axis say little.", "The remaining notes are on the crystal's structure and ground state.", "The magnetic orders were compared without spin–orbit coupling, which is strong on Ru, and can change which is lowest.", "r²SCAN+U can choose the wrong magnetic order, or give one to a crystal that really has none.", "Where Cu is beyond divalent, the gap and the moments can be false: r²SCAN with a U gave both to LaCuO₃, whose films are paramagnetic metals (Wang et al., arXiv:2504.07369, 2025)."], "caution": "The crystal's structure or ground state is in some doubt; see the notes after the results.", "values": {"sites": {"Ru": {"isomer_shift_mm_per_s": -0.34, "quadrupole_coupling_mm_per_s": 1.63, "Vzz_1e21_V_per_m2": 21.0, "asymmetry": 0.89, "Vzz_axis": "along b", "contact_hyperfine_field_T": null}}}, "structure": {"cell": {"a": 12.164, "b": 7.129, "c": 7.758, "beta": 122.16}, "sites": [["Tl", "4i", 0.3639, 0, 0.7013], ["Cu", "2a", 0, 0, 0], ["Cu", "4e", 0.25, 0.25, 0], ["Ru", "2c", 0, 0, 0.5], ["F", "4i", 0.0795, 0, 0.3396], ["F", "4i", 0.3167, 0, 0.0409], ["F", "8j", 0.1225, 0.1934, 0.6587], ["F", "8j", 0.1235, 0.194, 0.065]], "relaxed_in": "r²SCAN+U (U = 3 eV on Cu)", "starting_structure": "a calculated one from the Alexandria database"}, "ground_state": {"method": "r²SCAN+U", "program": "dft", "energy_above_hull_meV_per_atom": 20, "magnetic_order": "ferrimagnetic", "kind_of_order_is_decided_in_this_method": false}, "notes_on_the_results": {"notes": ["At Ru the calculation gives a contact hyperfine field of −42.8 T, counted as positive along the crystal's net spin moment.", "By Löwdin's projections, Ru's d orbitals hold 5.87 electrons, and dxy + dx²−y² − (dxz + dyz)/2 − dz² is +0.59, with z along the axis of Vzz. These counts move charge from anions to cations, so they compare only between sites with like neighbours, and to about 0.03 electron. A positive imbalance makes Vzz more positive, but uneven p orbitals, which aren't counted, often outweigh it.", "The remaining notes are on the crystal's structure and ground state.", "The crystal's relaxation began in space group R-3m with 18 atoms in the primitive cell, and didn't keep that symmetry.", "The magnetic order is undecided, since the lowest states are too close to rank with confidence.", "The electrons with a U may settle in several states, and this is the lowest that a search found in this cell.", "The crystal has moments on Ru, which has no U, and in our tests on such compounds the gap in r²SCAN+U was typically a third of HSE06's."]}, "run_times": {"this_property": ["r²SCAN single point (18 atoms, 36 k-points, spin-polarised): 59 s on 4 vCPUs (Intel Xeon).", "r²SCAN single point, 2 runs (18 atoms, 135 k-points, spin-polarised): 54 to 57 s each on 16 vCPUs (Intel Xeon).", "r²SCAN single point with electric field gradients (18 atoms, 135 k-points, spin-polarised): 55 s on 16 vCPUs (Intel Xeon).", "Together these used 48 vCPU-minutes."]}}